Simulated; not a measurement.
{"formula": "KMgRuCl6", "space_group": "P312", "property": "effective masses", "method": {"name": "r²SCAN+rVV10 without spin–orbit coupling or phonons, as the bare bands' conductivity masses, averaged over each edge's carriers at 300 K", "program": "The DFT code and BoltzTraP2 26.3.1"}, "notes": ["A carrier's mass is the harmonic mean over directions.", "The distance to the next band is the least at one k-point, among the states within 0.1 eV of the edge.", "The masses are averaged over magnetic domains.", "The moments are held in their order, which a real crystal may have lost at 300 K. Another order, even of nearly the same energy, can halve or double a heavy mass.", "Values are capped at 50 mₑ. A heavier mass is only rough, and the interpolation's noise can make it far too light.", "The magnetic cell is 4 times as large as the crystal's primitive cell. That folds the bands, so the next band can be the same one, brought from another wavevector.", "The remaining notes are on the crystal's structure and ground state.", "Without a U, the gap in r²SCAN+rVV10 of a compound with moments on an open d shell can be several times too narrow.", "r²SCAN+rVV10 can choose the wrong magnetic order, or give one to a crystal that really has none."], "caution": "Some of these results are doubtful; see the notes after them.", "structure": {"cell": {"a": 6.279, "c": 6.85}, "sites": [["K", "1a", 0, 0, 0], ["Mg", "1d", "1/3", "2/3", 0.5], ["Ru", "1f", "2/3", "1/3", 0.5], ["Cl", "6l", 0.3731, 0.014, 0.2983]], "relaxed_in": "r²SCAN+rVV10", "starting_structure": "a calculated one from the Alexandria database"}, "values": {"electron_mass_mₑ": 30, "electron_masses_by_direction_mₑ": {"in the ab plane": 24, "along c": "over 50"}, "electron_density_of_states_mass_mₑ": 12, "effective_density_of_conduction_states_at_300_K_per_cm3": 9.9e+20, "distance_to_the_next_conduction_band_of_its_spin_eV": 0.0, "hole_mass_mₑ": 33, "hole_masses_by_direction_mₑ": {"in the ab plane": 31, "along c": 36}, "hole_density_of_states_mass_mₑ": 16, "effective_density_of_valence_states_at_300_K_per_cm3": 1.6e+21, "distance_to_the_next_valence_band_of_its_spin_eV": 0.01}, "ground_state": {"method": "r²SCAN+rVV10", "program": "dft", "energy_above_hull_meV_per_atom": 29, "magnetic_order": "antiferromagnetic", "kind_of_order_is_decided_in_this_method": false}, "notes_on_the_results": {"notes": ["Electrons: 23.9 mₑ in the ab plane and 60 along c, with a harmonic mean of 29.8. Their density-of-states mass, with all bands and valleys, is 11.6 mₑ. At the edge's own wavevector, the next band of its spin lies 0.10 eV higher. Among the states within 0.1 eV of the edge, that vertical distance falls to zero.", "The gap of these bands, 0.66 eV, is well under HSE06's, 2.16, so their edges may be other states than the real ones, or have other shapes.", "The remaining notes are on the crystal's structure and ground state.", "The magnetic order is undecided, since the lowest states are too close to rank with confidence.", "In its magnetic order, a distortion strains the crystal by up to 0.4% and shifts atoms by up to 0.03 Å, which is averaged out in the structure that is given.", "The ground state leaves out spin–orbit coupling, which is strong on Ru, and can change or remove the moments, and with them the order and any gap."], "on_the_method": {"known_error": "We have no test on magnets or on bands as narrow as its electrons' and holes', whose masses depend strongly on the functional, and whose real carriers often hop as small polarons."}}, "run_times": {"this_property": ["r²SCAN+rVV10 single point with band energies, 5 runs (36 atoms, 48 k-points, spin-polarised): from 1.7 min (bands at 2 k-points) to 13 min (bands at 320 k-points) on 16 vCPUs (Intel Xeon), summing to 36 min.", "BoltzTraP2, band interpolation and Boltzmann transport (36 atoms, 20 bands, 85 irreducible k-points): 4 s on 4 vCPUs (Intel Xeon).", "Together these used 9.5 vCPU-hours."]}}